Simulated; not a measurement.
{"formula": "V3Si", "space_group": "Pm-3n", "property": "relaxed structure and ground state", "method": {"name": "PBEsol", "program": "VASP 6.6.1", "in_general": "The crystal is relaxed with density functional theory in VASP, a plane-wave PAW code, using PBEsol, a GGA functional, with spin. DFT starts from a learned potential's guess (PET-MAD or PET-OMat) where that lies near the starting structure, and from the starting structure too where the guess goes far. A few collinear magnetic orders are tried wherever a moment survives, and the relaxation keeps the starting symmetry unless such an order lowers it. All this is at 0 K, for perfectly ordered crystals, without zero-point energy, spin–orbit coupling, a Hubbard U or long-range dispersion forces. VASP gives the energies, forces and stresses, and our own optimiser moves the atoms and the cell, with the stress corrected for the finite cutoff."}, "values": {"volume_Å3_per_atom": 12.57, "density_g_per_cm3": 5.97, "formation_energy_eV_per_atom": -0.514, "band_gap_eV": 0.0, "magnetic_order": "none"}, "structure": {"cell": {"a": 4.651}, "sites": [["V", "6c", 0.25, 0, 0.5], ["Si", "2a", 0, 0, 0]], "relaxed_in": "PBEsol", "starting_structure": "a measured one from the Crystallography Open Database", "before_relaxation": {"space_group": "Pm-3n", "cell": {"a": 4.732}, "sites": [["V", "6c", 0.25, 0, 0.5], ["Si", "2a", 0, 0, 0]]}}, "measured": ["Measured at an unlisted temperature: a = 4.732 Å (Kitchingman et al., Journal of Applied Crystallography 12, 473, 1979; COD 2300555). The relaxed volume is 5.0% smaller."], "notes_on_the_results": {"notes": ["Relaxed V₃Si: space group Pm-3n, 8 atoms in the primitive cell, 12.57 Å³ per atom, 5.97 g/cm³", "Neighbours: V has 10 V (2 at 2.33 and 8 at 2.85 Å) and 4 Si at 2.60 Å. Si has 12 V at 2.60 Å [icosahedron].", "Formation energy: −0.514 eV per atom, from bcc V (space group Im-3m) and Si (space group Fd-3m).", "Magnetism: no moments. No lower state came from starting with parallel or opposed spins.", "Band gap (PBEsol): none, so it is a metal. The density of states at the Fermi level, averaged over about 0.1 eV, is 1.85 per eV per atom."]}, "run_times": {"this_calculation": ["VASP, PBEsol single point, 6 runs (8 atoms): from 23 s (256 k-points, light settings) to 78 s (256 k-points, spin-polarised, light settings) on 16 vCPUs, summing to 5.0 min.", "VASP, PBEsol single point, 3 runs (16 atoms, 128 k-points, spin-polarised, light settings): 91 s to 1.7 min each on 32 vCPUs (Intel Xeon), summing to 5.0 min.", "The learned potential PET-OMat, finite-difference Hessian to precondition DFT's relaxation (8 atoms): 12 s on 4 vCPUs (Intel Xeon).", "VASP, PBEsol relaxation (8 atoms, 256 k-points, 3 steps): 60 s on 16 vCPUs (Intel Xeon).", "VASP, PBEsol single point with band energies (8 atoms, 500 k-points, bands at 55 k-points): 66 s on 16 vCPUs (Intel Xeon).", "Together these used 4.6 vCPU-hours."]}}